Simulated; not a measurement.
{"formula": "Mn3Se4", "space_group": "P-1", "property": "electric field gradients and quadrupole couplings", "method": {"name": "r²SCAN", "program": "dft", "known_error": "In our tests on 74 crystals, none a known magnet or with a U, 83 quadrupole couplings lay typically 10% from the measured ones, but small ones can be far off, and in four salts with nearly degenerate d orbitals Fe's Mössbauer splittings were mostly 1.6 to 3 times too large."}, "notes": ["The gradients are for atoms at rest. Vzz is the tensor's principal value of largest size. A coupling is the size of eQVzz/h, for the isotope's tabulated quadrupole moment Q (Stone, IAEA, INDC(NDS)-0833, 2021). A site's number counts its element's sites in the structure's order.", "The gradients are those of the magnetic state, whose order, uneven filling of the orbitals or slight distortion can give a site a gradient or an asymmetry that the structure's symmetry forbids. Where it makes a site's atoms differ, the largest is given. An NQR line leaves out the hyperfine field of that order, which would split it.", "The remaining notes are on the crystal's structure and ground state.", "r²SCAN can give a metal moments that are too large, or that the real one lacks, and can choose the wrong order.", "r²SCAN's large moments on Mn made several metals' volumes over 5% too large in our tests."], "caution": "Some of these results are doubtful; see the notes after them.", "values": {"sites": {"Mn1": {"Vzz_1e21_V_per_m2": 1.94, "asymmetry": 0.76, "Vzz_axis": "towards a neighbouring Se", "isotope": "55Mn", "quadrupole_coupling_size_MHz": 15.5, "highest_NQR_line_MHz": 4.26}, "Mn2": {"Vzz_1e21_V_per_m2": 1.68, "asymmetry": 0.35, "Vzz_axis": "towards a neighbouring Se", "isotope": "55Mn", "quadrupole_coupling_size_MHz": 13.4, "highest_NQR_line_MHz": 3.93}, "Se1": {"Vzz_1e21_V_per_m2": -6.88, "asymmetry": 0.19}, "Se2": {"Vzz_1e21_V_per_m2": -10.2, "asymmetry": 0.65}}}, "structure": {"cell": {"a": 3.88, "b": 6.433, "c": 6.755, "alpha": 64.99, "beta": 76.11, "gamma": 84.29}, "sites": [["Mn", "1a", 0, 0, 0], ["Mn", "2i", 0.3147, 0.2932, 0.4634], ["Se", "2i", 0.1086, 0.4485, 0.7535], ["Se", "2i", 0.3885, 0.0325, 0.2634]], "relaxed_in": "r²SCAN", "starting_structure": "a calculated one from the Open Quantum Materials Database"}, "ground_state": {"method": "r²SCAN", "program": "dft", "energy_above_hull_meV_per_atom": 24, "magnetic_order": "antiferromagnetic", "kind_of_order_is_decided_in_this_method": false}, "notes_on_the_results": {"notes": ["By Löwdin's projections, Mn1's d orbitals hold 5.37 electrons, and dxy + dx²−y² − (dxz + dyz)/2 − dz² is +0.06, with z along the axis of Vzz; Mn2's d orbitals hold 5.38 electrons, and dxy + dx²−y² − (dxz + dyz)/2 − dz² is −0.10, with z along the axis of Vzz. These counts move charge from anions to cations, so they compare only between sites with like neighbours, and to about 0.03 electron. A positive imbalance makes Vzz more positive, but uneven p orbitals, which aren't counted, often outweigh it.", "At Se1 and Se2, a coarser mesh of k-points may change the gradient by up to a quarter, or by 0.04 × 10²¹ V/m² where it is small.", "The remaining notes are on the crystal's structure and ground state.", "The crystal's relaxation began in space group C2/m with 7 atoms in the primitive cell, and didn't keep that symmetry.", "The magnetic order is undecided, since the lowest states are too close to rank with confidence.", "Against the structure on which the magnetic orders were first compared, the lowest one's relaxation strains the crystal by up to 9.0% and shifts atoms by up to 0.18 Å.", "The ground state's bands, in r²SCAN, touch or overlap only slightly, and that functional can close a real gap."]}, "run_times": {"this_property": ["r²SCAN single point with electric field gradients, 2 runs (14 atoms, spin-polarised): 2.0 min (336 k-points) and 3.6 min (648 k-points) on 16 vCPUs (AMD EPYC).", "r²SCAN single point (14 atoms, 384 k-points, spin-polarised): 3.2 min on 16 vCPUs (AMD EPYC).", "Together these used 2.4 vCPU-hours."]}}